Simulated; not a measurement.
{"formula": "Al4Sb3As", "space_group": "P-43m", "property": "self-trapping of a carrier as a small polaron", "of": {"carrier": "hole"}, "method": {"name": "r²SCAN+rVV10 supercell at one k-point, searched from several distortions in PBEsol, with the carrier's self-interaction avoided by taking its energy from an orbital of the distorted, neutral cell and its forces from a run with a twentieth of it", "program": "VASP 6.6.1, with our DFT code for the permittivities", "known_error": "In 34 cases in oxides and halides, of which only three were free holes, it agreed with measurement on whether a carrier traps itself."}, "notes": ["A starting distortion around a single atom was calculated for Sb and As, and for no other element.", "The values leave out spin–orbit coupling.", "The remaining notes are on the crystal's structure and ground state.", "Without spin–orbit coupling, a narrow gap in r²SCAN+rVV10 of a compound of Sb, Te, Hg or Tl can be too wide as well as too narrow.", "With spin–orbit coupling a gap in r²SCAN+rVV10 is usually too narrow, so it needn't be nearer the real one than the gap without."], "structure": {"cell": {"a": 6.035}, "sites": [["Al", "4e", 0.2402, 0.2402, 0.2402], ["Sb", "3c", 0, 0.5, 0.5], ["As", "1a", 0, 0, 0]], "relaxed_in": "r²SCAN+rVV10", "starting_structure": "an ordered model of a disordered alloy, made by putting other elements into a structure from the Materials Project or the Crystallography Open Database and relaxing it with the learned potential PET-OMat"}, "values": {"trapping_energy_eV": 0.0}, "ground_state": {"method": "r²SCAN+rVV10", "program": "our DFT code", "energy_above_hull_meV_per_atom": 25, "magnetic_order": "none"}, "notes_on_the_results": {"notes": ["The supercell has 48 atoms, and its images lie 10.5 Å apart. In that cell, at one mean-value k-point, away from Γ, VASP relaxed two starting distortions with PBEsol, in which none bound the hole, and then the likeliest of them with r²SCAN+rVV10. In r²SCAN+rVV10, at that k-point, the undistorted cell's highest filled orbital is 73% on Sb, 16% on Al and 11% on As, counting only what lies within spheres about the atoms.", "No self-trapped hole was found. From the likeliest starting structure it spread too far to count as localised in both functionals, even when the forces that it exerts on the atoms were artificially increased. So the trapping energy is given as 0. A large polaron, wider than the cell, isn't ruled out."]}, "run_times": {"this_property": ["Our DFT code, r²SCAN single point, 2 runs (8 atoms): 6 s (54 k-points) and 7 s (256 k-points) on 4 vCPUs (AMD EPYC).", "Our DFT code, r²SCAN single point with band energies, 2 runs (8 atoms, 54 k-points): 5 s (bands at 4 k-points) and 6 s (bands at 19 k-points) on 4 vCPUs (AMD EPYC).", "Our DFT code, r²SCAN DFPT Γ-point phonons, permittivity and Born charges with their ground state (8 atoms, 5×5×5 k-mesh, 5×5×5 k-mesh for the density and further k-points of its own for the field's response): 25 s on 16 vCPUs (AMD EPYC)."]}}